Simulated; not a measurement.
{"formula": "Lu2FeTiO6", "space_group": "P-1", "property": "Bader charges", "method": {"name": "r²SCAN+U (U = 2.5 eV on Fe and 1.4 eV on Ti), with Bader's analysis of the density", "program": "our DFT code", "known_error": "In our tests on over 100 crystals, our DFT code's and VASP's mean charges of an element differed by 0.01 e in the median, and by about 0.3 e at most, in perchlorates, where our DFT code's match a calculation with all the electrons."}, "notes": ["A Bader charge is not an oxidation state: in a salt it's usually smaller, and in an alloy it also counts how the atoms share the space.", "Our own script averages the atoms' charges, and gives any maximum of the density on a bond between two like atoms of a non-metal or metalloid to those atoms.", "The remaining notes are on the crystal's structure and ground state.", "In our tests on oxides, the gap in r²SCAN with a U missed measured ones by 0.5 eV on average, and was about as often too wide as too narrow.", "r²SCAN+U can choose the wrong magnetic order, or give one to a crystal that really has none."], "caution": "The crystal's structure or ground state is in some doubt; see the notes after the results.", "values": {"mean_charges_e": {"Lu": 2.2, "Fe": 1.47, "Ti": 2.37, "O": -1.37}, "mean_basin_volumes_Å3": {"Lu": 12.4, "Fe": 9.6, "Ti": 6.6, "O": 12.8}}, "structure": {"cell": {"a": 5.483, "b": 5.48, "c": 5.475, "alpha": 91.3, "beta": 119.12, "gamma": 119.12}, "sites": [["Lu", "2i", 0.4422, 0.7217, 0.1648], ["Fe", "1a", 0, 0, 0], ["Ti", "1g", 0, 0.5, 0.5], ["O", "2i", 0.0847, 0.3686, 0.229], ["O", "2i", 0.1423, 0.2912, 0.762], ["O", "2i", 0.4695, 0.8468, 0.7585]], "relaxed_in": "r²SCAN+U (U = 2.5 eV on Fe and 1.4 eV on Ti)", "starting_structure": "a calculated one from the Alexandria database"}, "ground_state": {"method": "r²SCAN+U", "program": "our DFT code", "energy_above_hull_meV_per_atom": 90, "magnetic_order": "antiferromagnetic"}, "notes_on_the_results": {"notes": ["The remaining notes are on the crystal's structure and ground state.", "The lowest calculated mixture of competing phases rests on the fitted energy of Fe, with which that metal's compounds are usually off by 0.1 eV for each of its atoms, and seldom by over 0.3. Alloys and other metal-rich compounds of Fe are left out in r²SCAN+U, and one of them might lower the mixture."]}, "run_times": {"this_property": ["Our DFT code, r²SCAN+U single point with Bader charges (20 atoms, 196 k-points, spin-polarised): 3.4 min on 16 vCPUs (Intel Xeon)."]}}